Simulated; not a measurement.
{"formula": "GeP2Se6", "space_group": "R3", "property": "relaxed structure and formation energy", "method": {"name": "r²SCAN+rVV10", "program": "dft", "known_error": "On layered crystals in our tests, it missed measured formation enthalpies by 0.08 eV per atom and volumes by 1.9% on average. Its competing phases and elements may have used any of our builds. Put on one zero, their energies agreed within 0.13 meV per atom in nine of ten, but about one magnetic run in fifty ended in another state."}, "notes": ["A learned potential took the relaxation's first steps, and DFT finished it. No distortion of lower symmetry was looked for, except any that an order of spins or orbitals brings, so the crystal may be unstable against one.", "The hull is built from a list of measured and predicted phases of these elements, in the same method. Most of those were relaxed by a learned potential and then loosely by DFT, which in a few left the potential's cell as it was.", "A label such as P1 counts that element's sites, in the structure's order.", "Our list of phases has no other structure of this formula, so none was compared."], "caution": "Some of these results are doubtful; see the notes after them.", "values": {"formation_energy_eV_per_atom": -0.134, "energy_above_hull_meV_per_atom": 5, "cohesive_energy_eV_per_atom": 3.17, "band_gap_eV": 0.59, "gap_is_direct": false, "least_direct_gap_eV": 0.72, "density_g_per_cm3": 4.53, "volume_Å3_per_atom": 24.8, "magnetic_order": "none", "dimensions_of_bonding": 2, "is_polar": true, "nearest_neighbours_Å": {"P–Se": 2.2, "Ge–Se": 2.58}, "neighbours": {"Ge": "6 Se at 2.58 Å [GeSe₆ octahedron, angles 82 to 99°]", "P1": "3 Se at 2.20 Å and 1 P at 2.22 Å", "P2": "3 Se at 2.20 Å and 1 P at 2.22 Å", "Se1": "1 P at 2.20 Å and 1 Ge at 2.58 Å (P–Se–Ge 104°)", "Se2": "1 P at 2.20 Å and 1 Ge at 2.58 Å (P–Se–Ge 104°)"}, "lowest_mixture_of_other_formulas": [{"formula": "P2Se3", "space_group": "P2_1/c", "share_of_atoms": 0.417, "formation_energy_eV_per_atom": -0.069, "structure_is_by_analogy": true}, {"formula": "GeSe2", "space_group": "I-42d", "share_of_atoms": 0.333, "formation_energy_eV_per_atom": -0.301, "structure_is_from": "the Materials Project"}, {"formula": "P2Se7", "space_group": "P-1", "share_of_atoms": 0.25, "formation_energy_eV_per_atom": -0.041, "structure_is_by_analogy": true}], "energy_above_that_mixture_meV_per_atom": 5}, "structure": {"cell": {"a": 6.245, "c": 19.825}, "sites": [["Ge", "3a", 0, 0, 0], ["P", "3a", 0, 0, 0.2759], ["P", "3a", 0, 0, 0.3878], ["Se", "9b", 0.0048, 0.3181, 0.084], ["Se", "9b", 0.005, 0.6907, 0.9147]], "relaxed_in": "r²SCAN+rVV10", "before_relaxation": {"source": "a calculated one from the Alexandria database", "space_group": "R3", "cell": {"a": 6.38, "c": 21.819}, "sites": [["Ge", "3a", 0, 0, 0], ["P", "3a", 0, 0, 0.2814], ["P", "3a", 0, 0, 0.3843], ["Se", "9b", 0.0165, 0.3144, 0.0785], ["Se", "9b", 0.0173, 0.7046, 0.921]]}}, "notes_on_the_results": {"notes": ["With a gap as narrow as this crystal's, r²SCAN+rVV10 can put the wrong valley lowest, as it does in Ge.", "Through its 6 Se, Ge shares corners with 6 P. Through its 3 Se, each P shares corners with 3 Ge.", "The strongest bonds, judged by their lengths, form layers, and the shortest contact between those is Se–Se at 3.80 Å.", "The formation energy is relative to diamond Ge, black P (measured enthalpies usually start from red P or else from white P, which lies higher) and trigonal Se.", "No moments survive from a start with parallel spins.", "The band gap is indirect, from a point near k = (0.32, 0.34, 0.5) to Γ. The least direct gap lies at Γ. Here k is in the reciprocal axes of the conventional cell.", "At its size, the gap in r²SCAN+rVV10 is typically 20 to 40% too narrow, by our tests, and can be under half the real one."]}, "run_times": {"relaxation_and_ground_state": ["The learned potential PET-MAD, first guess at the structure, which DFT may not use (9 atoms): 13 s on 4 vCPUs (AMD EPYC).", "r²SCAN+rVV10 single point (9 atoms, 50 k-points, spin-polarised): 16 s on 4 vCPUs (AMD EPYC).", "r²SCAN+rVV10 relaxation, 2 runs (9 atoms): 8 s (196 k-points, 2 steps) and 14 s (98 k-points, 8 steps) on 16 vCPUs (AMD EPYC).", "r²SCAN+rVV10 single point with band energies (9 atoms, 100 k-points, bands at 113 k-points): 13 s on 16 vCPUs (AMD EPYC).", "r²SCAN+rVV10 single point with band energies (9 atoms, 100 k-points, bands at 18 k-points): 16 s on 4 vCPUs (AMD EPYC).", "Together these used 12 vCPU-minutes."]}}